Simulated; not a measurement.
{"formula": "Ba2ZnBi2", "space_group": "Cmc2_1", "property": "Bader charges", "method": {"name": "r²SCAN+rVV10, with Bader's analysis of the density", "program": "our DFT code", "known_error": "In our tests on over 100 crystals, our DFT code's and VASP's mean charges of an element differed by 0.01 e in the median, and by about 0.3 e at most, in perchlorates, where our DFT code's match a calculation with all the electrons."}, "notes": ["Sites are numbered by element in the order of the structure's list, and are given only where an element's atoms differ by 0.05 e or more.", "A Bader charge is not an oxidation state: in a salt it's usually smaller, and in an alloy it also counts how the atoms share the space.", "Our own script averages the atoms' charges, and gives any maximum of the density on a bond between two like atoms of a non-metal or metalloid to those atoms.", "The values leave out spin–orbit coupling.", "The remaining notes are on the crystal's structure and ground state.", "Without spin–orbit coupling, the gap in r²SCAN+rVV10 of a compound of Pb, Bi or Po can be far wider than the real one, as it is in PbTe and Bi₂Te₃.", "With spin–orbit coupling a gap in r²SCAN+rVV10 is usually too narrow, so it needn't be nearer the real one than the gap without."], "structure": {"cell": {"a": 4.893, "b": 18.263, "c": 8.443}, "sites": [["Ba", "4a", 0, 0.0291, 0], ["Ba", "4a", 0, 0.2103, 0.3168], ["Zn", "4a", 0, 0.4143, 0.1463], ["Bi", "4a", 0, 0.1619, 0.7154], ["Bi", "4a", 0, 0.4344, 0.7917]], "relaxed_in": "r²SCAN+rVV10", "starting_structure": "a calculated one from the Open Quantum Materials Database"}, "values": {"mean_charges_e": {"Ba": 1.26, "Zn": 0.09, "Bi": -1.31}, "charges_of_unlike_sites_e": {"Ba1": 1.24, "Ba2": 1.29}, "mean_basin_volumes_Å3": {"Ba": 31.3, "Zn": 22.1, "Bi": 52.0}}, "ground_state": {"method": "r²SCAN+rVV10", "program": "our DFT code", "energy_above_hull_meV_per_atom": 55, "magnetic_order": "none"}, "notes_on_the_results": {"notes": ["The remaining notes are on the crystal's structure and ground state.", "The crystal lies 55 meV per atom above another structure of this formula, a measured one (COD 4315627) in space group Ibam."]}, "run_times": {"this_property": ["Our DFT code, r²SCAN+rVV10 single point with Bader charges (10 atoms, 144 k-points): 56 s on 4 vCPUs (AMD EPYC)."]}}